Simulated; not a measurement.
{"formula": "CePdGa3", "space_group": "Cmcm", "property": "plasma frequency and Fermi velocity", "method": {"name": "r²SCAN", "program": "The DFT code and BoltzTraP2 26.3.1", "known_error": "In our tests on 28 metals, its plasma frequencies missed the measured ones by 13% in the median and were mostly too high, most of all in the magnets Fe and FeSn, at 1.7 and 2.6 times the measured."}, "notes": ["BoltzTraP2 interpolated the bands from 9166 irreducible k-points. The sums over the Fermi surface are at 300 K, without spin–orbit coupling. The plasma frequency is Drude's, unscreened. All electrons are taken to have one mean free path λ, which isn't calculated. Correlations that make electrons heavier are left out.", "These are the figures of the magnetic order that is given, and can change much with that order.", "Where Ce's 4f states lie at the Fermi level, their correlation can make the real velocity and plasma frequency far lower.", "The remaining notes are on the crystal's structure and ground state.", "r²SCAN leaves the 4f electron of trivalent Ce at the Fermi level, which can make an insulator a metal. A partly filled 4f shell has several states in r²SCAN, and a calculation can end in one that is up to 0.1 eV per atom above the lowest.", "r²SCAN can give a metal moments that are too large, or that the real one lacks, and can choose the wrong order."], "values": {"plasma_frequency_eV": 3.05, "rms_fermi_velocity_1e5_m_per_s": 3.95, "resistivity_times_mean_free_path_1e-16_ohm_m2": 22.6, "lowest_plasma_frequency_eV": 2.67, "highest_plasma_frequency_eV": 3.46, "resistivity_times_mean_free_path_along_best_axis_1e-16_ohm_m2": 18.0, "resistivity_times_mean_free_path_along_worst_axis_1e-16_ohm_m2": 27.9}, "structure": {"cell": {"a": 6.401, "b": 10.289, "c": 5.871}, "sites": [["Ce", "4c", 0, 0.2316, 0.25], ["Pd", "4c", 0, 0.9055, 0.25], ["Ga", "4c", 0, 0.6634, 0.25], ["Ga", "8e", 0.2854, 0, 0]], "relaxed_in": "r²SCAN", "starting_structure": "a calculated one from the Materials Project"}, "ground_state": {"method": "r²SCAN", "program": "dft", "energy_above_hull_meV_per_atom": 0, "magnetic_order": "antiferromagnetic"}, "notes_on_the_results": {"notes": ["The plasma frequency is 3.46 eV along c, 2.98 along a and 2.67 along b, with a root mean square of 3.05. On their own k-mesh, these sums have 0.44 states per eV and atom at the Fermi level.", "The resistivity times λ is 18.0 × 10⁻¹⁶ Ω m² along c, 24.1 along a and 27.9 along b, with a harmonic mean of 22.6."]}, "run_times": {"this_property": ["r²SCAN single point with band energies, 35 runs (20 atoms, 240 k-points, spin-polarised): from 2.6 min (bands at 60 k-points) to 17 min (bands at 388 k-points) on 16 vCPUs (AMD EPYC), summing to 3.6 h.", "BoltzTraP2, band interpolation and Boltzmann transport, 5 runs (20 atoms, 18 bands): from 4 s (60 irreducible k-points) to 65 s (3,116 irreducible k-points) on 4 vCPUs (AMD EPYC), summing to 94 s.", "BoltzTraP2, band interpolation and Boltzmann transport (20 atoms, 18 bands, 9,166 irreducible k-points): 4.9 min on 32 vCPUs (Intel Xeon).", "Together these used 60 vCPU-hours."]}}